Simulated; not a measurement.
{"film": "amorphous In–Ga–Zn oxide (In:Ga:Zn = 10:1:1)", "defect": "an oxygen vacancy", "series": "Oxygen vacancies in amorphous In–Ga–Zn oxide (In:Ga:Zn = 10:1:1), from site to site", "method": "Plane-wave PAW DFT in our DFT code, at the one k-point (¼, ¼, ¼) and at the film's own fixed lattice. r²SCAN found the structures, with the middle of a smooth cutoff at 330 eV in the searches and then at 540 eV. HSE06, DD-PBE0 and HISS are single points at those structures, at 510 eV. DD-PBE0 has 1/ε∞ = 0.25 of exact exchange, by the film's calculated ε∞, and HISS is a double range-separated hybrid. An even number of electrons was relaxed without spin, and then tested for a lower magnetic state in r²SCAN, but in the hybrids only at saddles with a narrow gap. \"HSE06, relaxed\" is no single point, but has each structure converged again in HSE06. At each charge DFT relaxed starting structures about the site, and for a full shell that stayed there a learned potential proposed more. The lowest form at the site was taken, which needn't be the lowest in the cell. Where hops were searched, it then settled, step by step, into any lower minimum that it reaches with its electrons kept, either over less than 0.2 eV or, if that minimum is no hop away, by a way no higher than its lowest hop. Values are for the settled form unless they say otherwise. A vacancy lies at that O site of the perfect film which is left over when all O are matched to those by the least movement, so it can move while trapped electrons stay on some of the same metals. An ionised one often settles at another site, and its main level then includes that move. Annealing, which wasn't done, would let an ionised one find lower sites and the glass close up further about it, and so raise its levels. A formation energy has the Fermi level at the conduction edge, counts O from ½O₂ and H from ½H₂ at rest, and has Kumagai and Oba's correction for a charge's images. A level (q/q′) is the Fermi level at which those charges tie. Levels are counted from the same method's conduction edge in the perfect cell, with its atoms at rest, so a negative one is in the gap and a positive one in the band. That edge is at Γ, from a 2×2×2 mesh. Electrons that spread over more than a quarter of the atoms are the band's, and give no value. Atoms' shares and charges, lengths and harmonic wavenumbers are r²SCAN's. A free energy adds the ideal gas and three modes for each atom that comes or goes, and no other change in the film's vibrations or edges. To see whether the glass itself had relaxed, each full shell's form was undone, with any missing O put back in the best of up to 25 holes. A form one hop away wasn't, and may include such a gain. It's the end of one of the lowest few hops, and others may end lower. In, Ga and Zn count as bonded to O within 2.65, 2.35 and 2.5 Å, and to H within 2.45, 2.2 and 2.25. A bond to O is broken or made if it passes that by 0.15 Å on both sides. Coordinates are in Å from the O, the vacant site, the H or the middle of two H.", "film's_making": "The film is modelled by 7 cubic, periodic and stoichiometric cells of 177 atoms, with no surface and no hydrogen of their own. A learned potential cooled each from a melt, at 30 K/ps from 1,900 to 700 K, at no pressure. Most compositions were cooled more slowly, but those like this one then tend to crystallise. 1 more of this film's cells was dropped for beginning to crystallise. r²SCAN relaxed the cells to zero pressure, though a cube keeps a shear stress of about 1 GPa, and aged them: it put a vacancy (neutral, and +2) or a proton at each O, or a hydride beside each metal atom, relaxed, undid that and relaxed again, and kept any form that was over 0.04 eV lower with no O–O or metal–metal bond. A wider search can still find lower ones. A sputtered or ALD film isn't made so, and its structure may differ.", "known_errors": "At 34 sites r²SCAN's search was repeated with twice the effort and another seed. Of their 60 forms, 49 kept their energy within 0.05 eV. Seven came out lower, by up to 0.4 eV (about 30% of r²SCAN's gap), and four higher, by up to 0.75. Forms in five compositions were relaxed again in cells eight times as large, in r²SCAN at the lower cutoff and with no new search. Some bare vacancies then gave their electrons to the band, and fell by 0.4 to 1.5 eV (30% of r²SCAN's gap or more), so the small cell can hold forms that a film wouldn't. They were all three neutral ones whose filled level lay within 0.3 eV of the conduction edge, three of 13 from there to 0.7, and seven of nine at +1 within 0.6, but none of 13 deeper forms. With electrons kept at the defect, 39 levels moved by 0.05 eV (root mean square; 4% of that gap), and 81 formation energies by 0.06, but 20 others, in which more than five atoms move over 0.5 Å, by 0.18 (15%). At the same structures, 16 r²SCAN levels differed in VASP by 0.04 eV, and 40 formation energies by 0.07 (root mean squares; 3 and 5% of the gap). From each method's conduction edge, 29 levels lay on average 0.57 eV higher in r²SCAN than in the RPA with G₀W₀'s edge, and 0.40 higher in HSE06 (19 and 14% of G₀W₀'s gap). DD-PBE0's and HISS's differed from the RPA's by 2 and 5% of it (root mean squares), though their gaps are 17% wider. Where the ionised vacancy barely stays at its site, how far it settles depends on the search. ", "lab_check": "We found no measured thermodynamic level or formation energy of this defect in an amorphous film, so those and their trends with composition are unchecked. In crystalline ZnO, each method makes the vacancy deep, with no stable +1 charge, as is observed. Its filled level's depth there was 32% (1.0 eV) less than its absorption peak's energy in HSE06, which misses our bar of 0.8 eV, and 9 to 11% less in DD-PBE0 and HISS. With no bar set, 53 neutral vacancies' filled levels in amorphous InGaZnO₄ were compared with the mean optical depths of states in two sorts of transistor, which were put down to vacancies only by comparison with DFT. On average HSE06's were 17 and 31% too shallow, DD-PBE0's 36 and 13% too deep, and HISS's within 15%. HSE06's gap of amorphous InGaZnO₄ is 21% under measured ones, and DD-PBE0's and HISS's are 8 to 9% over.", "cell": {"atoms": "In60 Ga6 Zn6 O105", "side_Å": 13.43, "film's_density_g/cm³": 6.57}, "site": "cell 7, site 153 (In2GaZn), an O that was chosen at random, apart from its cell's others, but its defect then led to a lower form of the cell, in which it needn't be a typical one", "that_O_in_the_perfect_film": {"its_metals_(and_how_many_O_each_has)": "Ga at 1.91 Å (5 O), Zn at 2.05 Å (5 O), In at 2.31 Å (6 O), In at 2.57 Å (6 O)", "Bader_charge_e": -1.32, "electron's_potential_energy_over_the_mean_at_O_eV": 0.3, "atoms_within_3.5_Å_xyz": "O 0.00 0.00 0.00; Ga 0.06 -1.77 0.72; Zn -0.60 1.31 1.47; In 1.85 1.33 -0.42; In -2.50 -0.39 -0.43; O -2.21 0.14 1.61; O -1.59 -2.29 -0.31; O 1.18 -2.59 -0.64; O 2.01 0.41 -2.22; O 1.21 2.43 1.34; In 1.13 -1.46 -2.42; O 1.47 -1.77 2.09; O 3.03 0.42 1.27; O 0.13 0.73 3.29; O -1.31 3.06 0.60; O 0.74 2.98 -1.52"}, "cell's_gap_eV": {"r²SCAN": 1.01, "HSE06": 2.05, "DD-PBE0": 2.74, "HISS": 2.94, "HSE06, relaxed": 2.11}, "calculated_static_permittivity_in_the_correction": 14.6, "charges": [{"charge": "+2", "starting_structures": "28, of which 9 went to another place or bonding", "has_settled_at_another_O_site": {"its_metals_(and_how_many_O_each_has)": "Zn at 2.00 Å (5 O), In at 2.02 Å (5 O), In at 2.13 Å (6 O)", "Bader_charge_e": -1.27, "electron's_potential_energy_over_the_mean_at_O_eV": 0.44}, "from_the_chosen_site_Å": 2.74, "film's_change": {"furthest_move": "O by 1.89 Å", "move_over_0.5_Å": "1 O, 3 In and 1 Zn", "bonds_broken": "3 In–O", "bonds_made": "3 In–O, 1 Ga–O and 1 Zn–O"}, "atoms_within_3.5_Å_xyz": "O 1.48 -0.25 -1.13; Zn 1.78 1.34 -0.09; In -0.35 -0.66 -2.15; O -2.20 -0.22 -1.40; In -1.12 -1.33 2.30; O 2.35 0.61 1.69; Ga 2.13 -1.99 -0.81; O 0.90 2.89 -0.94; O -2.15 2.35 0.11; O 0.53 -2.58 -1.96; O -0.68 1.39 -3.04; O -0.43 0.43 3.36; O -1.20 -3.01 1.11", "formation_energy_eV": {"r²SCAN": 2.14, "HSE06": 2.14, "DD-PBE0": 2.76, "HISS": 3.1, "HSE06, relaxed": 2.16}, "of_which_the_images'_correction_in_r²SCAN_eV": 0.33, "a_lower_form_one_hop_away": {"hop": "the vacancy moves", "barrier_in_r²SCAN_eV": 0.79, "formation_energy_eV": {"r²SCAN": 1.3, "HSE06": 1.34, "DD-PBE0": 1.96, "HISS": 2.31, "HSE06, relaxed": 1.41}}, "formation_energy_at_the_chosen_site,_before_it_settles_eV": {"r²SCAN": 2.39, "HSE06": 2.52, "DD-PBE0": 3.14, "HISS": 3.61, "HSE06, relaxed": 2.57}, "to_add_for_a_free_energy_eV": {"for its O, against 0.2 bar of O₂": {"100 °C": -0.37}}}, {"charge": "+1", "starting_structures": "1, of which 1 gave electrons to the conduction band"}, {"charge": "0", "starting_structures": "63, of which 55 gave electrons to the conduction band and 8 went to another place or bonding"}], "level_(+2/0)_from_the_conduction_edge_eV": "None was found: in r²SCAN no starting structure in the lower cell held further electrons at the defect while that stayed at its site, so there it's a shallow donor.", "notes": ["Adding this defect and undoing it lowered the cell by 0.92 eV in r²SCAN, so the search began again from the lower cell, in which the chosen O may have moved, and all values are counted from that."], "note_on_the_runs": "A run of rough relaxations has up to four, with the time of all and the steps of the longest.", "run_times": ["rough r²SCAN relaxations of a search, in our DFT code, 63 runs (176 to 177 atoms): 39 to 670 s each on 8 vCPUs (AMD EPYC, Intel Xeon).", "relaxations with a learned potential, and not DFT, 5 runs (176 atoms): 6 to 9 s each on one shared H100.", "r²SCAN relaxation and single point, in our DFT code, 5 runs (176 to 177 atoms): 185 to 758 s each on 8 vCPUs (AMD EPYC, Intel Xeon).", "rough r²SCAN relaxations of a search, in our DFT code, 47 runs (176 to 177 atoms): 113 to 2,921 s each on 4 vCPUs (AMD EPYC, Intel Xeon).", "single points in HSE06, DD-PBE0, HISS, with the search for lower states, in our DFT code, 3 runs (176 to 177 atoms): 45 to 56 s each on one H100.", "HSE06 relaxation and single point, in our DFT code, 3 runs (176 to 177 atoms): 25 to 35 s each on one H100.", "the molecule O₂ in each method, in our DFT code (2 atoms): 82 s on one H200.", "r²SCAN force constants by finite differences, in our DFT code (177 atoms): 222 s on 8 vCPUs (AMD EPYC).", "rough r²SCAN relaxations of a search, in our DFT code (177 atoms): 9 s on one H200.", "single points in r²SCAN, HSE06, DD-PBE0, HISS, with the search for lower states, in our DFT code (177 atoms): 139 s on one H100.", "single points in HSE06, with the search for lower states, in our DFT code (177 atoms): 56 s on one H100.", "r²SCAN relaxation and single point, in our DFT code (177 atoms): 16 s on one H200."]}